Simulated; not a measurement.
{"material": "amorphous SiO₂/largely crystalline HfO₂ with an oxide layer of 75% Sc and 25% V", "family": "dipole layers between amorphous silica and largely crystalline hafnia", "design": {"dopant": "V", "codopant": "Sc", "share": 75}, "added_cations_1e14_per_cm2": {"Sc": 5.44, "V": 1.81}, "method": "Learned potentials made this structure. NEP89 quenched the two films, and PET-MAD relaxed them, and then, with every mass set to 25 u, melted the middle of the stack at 5000 K, held it at 3200 K for 4.5 ps, cooled it to 1400 K in 9 ps and then to 100 K, and relaxed it. r²SCAN at 500 eV (PAW, Γ point, dipole correction) then relaxed it for up to 12 steps, towards 0.12 eV/Å. Atoms tagged 0 stayed where the potentials put them, and those tagged 2 moved as one body. The undoped stacks' and crystalline oxides' values were calculated beforehand in the DFT code, with the same PAW files. A threshold shift is the vacuum step of a blank, which is the same stack with a layer of HfO₂, less this stack's.", "check_against_measurements": "This method missed its check: for six elements, differences between mean shifts were 0.32 V off, where 0.25 was allowed and predicting no change gives 0.44. That supports a large change's direction, and not its size. The other quantities are unchecked. Measured with Sc alone, in other stacks: −0.05 V for a whole film of its oxide, with fixed charge taken out (Adachi et al., ECS Transactions 11(4), 157, 2007). No measured shift was compared for V.", "limits": "There is no silicon channel, gate metal or fixed charge, and the layer was put at the interface by hand. The potentials have no explicit long-range electrostatics. PET-MAD's energies favour large dipoles more than r²SCAN's do, so it probably exaggerates differences between layers. The slab's free faces can set its gap. The melt's height is fixed by an assumed volume for each oxide, which the added thickness mostly repeats.", "note": "This is one small glass. Its step scatters from glass to glass by 0.6 to 1.2 V, depending on the layer, so only the mean of many is a prediction. A state's shares are as the DFT code divides it among the atoms, and another division would give other shares.", "zero_of_the_shifts": "The blank only adds HfO₂ to HfO₂, which should shift nothing, yet its vacuum step lies 0.26 ± 0.05 V from that of the stack with no layer, for an unknown cause. So the zero of these shifts is unsure by about that much, and those from the blank were mostly more negative than the measured ones. This layer's mean shift is negative from the blank and positive from the stack with no layer, so the calculation doesn't show which way it moves a threshold.", "threshold_shift_of_all_cells_V": {"mean": -0.195, "standard_error": 0.083, "cells": 126, "mean_from_the_stack_with_no_layer": 0.074}, "r2SCAN": {"vacuum_step_hafnia_less_silica_eV": -3.164, "slab_gap_eV": 1.182, "highest_filled_state_shares": {"O": 0.93, "Si": 0.02, "Hf": 0.0, "V": 0.0, "Sc": 0.05}, "lowest_empty_state_shares": {"O": 0.21, "Si": 0.0, "Hf": 0.02, "V": 0.76, "Sc": 0.01}, "threshold_shift_V": 2.397, "largest_force_left_eV_per_angstrom": 0.101, "dopants": {"Sc": {"effective_coordination_number": 4.3, "oxygen_bond_angstrom": 2.039, "share_of_its_oxygens_on_Si": 0.6, "share_of_its_oxygens_on_Hf": 0.35}, "V": {"effective_coordination_number": 3.6, "oxygen_bond_angstrom": 1.719, "share_of_its_oxygens_on_Si": 0.11, "share_of_its_oxygens_on_Hf": 0.67}}, "Si_O_Si_bridges": 41, "oxygens_on_one_Si": 14, "O_O_bonds": 0}, "structure_from_the_learned_potentials": {"cell_angstrom": [10.5, 10.5, 29.0], "elements": "O Si Si O O Si Si O O Si O O O O O O Si Si O O O O O Si O O O O O Si O O Si Si Si O O O O O Si O Si O O Si O Si O O O O O O Si Si Si O Si O Si O O O O O Si Si Si O O O O O Hf O O O O O Hf O Hf O Hf O O O O Hf O O O O O Hf O Hf Hf O Hf O O Hf Hf O O O O Hf O O Hf O O Hf Hf O Hf Hf O Hf Hf O O O Hf O O O O Hf O Hf O O Hf Hf O O O O O O V O O Sc O O Sc O Sc Sc O O V O O Sc O O O O Sc O", "tags": "1000100101101101111100110000111110100111001011001001100111001011001001112222122121212212112222211222212112121122122112121111112121122112221111111111111111111111111111", "positions_angstrom": [[1.087, 5.726, 10.13], [0.858, 0.258, 6.564], [0.683, 7.931, 6.216], [0.767, 7.976, 7.846], [8.299, 3.078, 13.481], [5.648, 7.048, 6.47], [1.409, 3.101, 6.629], [4.795, 5.772, 12.698], [6.904, 7.275, 5.418], [4.332, 1.702, 11.485], [1.756, 9.691, 14.964], [8.52, 2.298, 8.091], [5.442, 0.495, 11.625], [5.681, 8.089, 16.258], [2.857, 6.079, 7.936], [4.935, 3.205, 11.808], [4.245, 4.265, 12.881], [6.632, 0.087, 10.596], [9.031, 7.599, 11.277], [2.134, 8.913, 9.989], [10.346, 3.455, 6.37], [1.143, 9.414, 5.682], [4.519, 3.603, 14.344], [9.338, 9.207, 11.252], [4.306, 6.373, 5.814], [8.108, 4.556, 6.87], [7.948, 8.412, 7.503], [8.141, 2.042, 5.618], [7.96, 10.072, 11.334], [7.752, 2.67, 9.475], [8.156, 5.208, 11.811], [3.444, 6.648, 10.344], [5.334, 7.234, 12.262], [8.178, 8.204, 5.882], [5.744, 8.933, 14.802], [1.36, 10.481, 8.086], [1.685, 6.778, 5.688], [1.277, 2.36, 10.762], [6.267, 9.454, 9.483], [10.208, 9.567, 12.547], [8.206, 0.493, 6.172], [6.148, 6.028, 7.618], [8.842, 3.769, 12.136], [6.993, 0.261, 7.266], [3.191, 9.269, 17.249], [2.867, 7.974, 11.08], [1.627, 2.932, 8.216], [8.802, 3.104, 6.695], [10.07, 9.471, 9.81], [5.395, 8.51, 7.2], [6.852, 3.969, 9.121], [8.694, 2.901, 10.761], [4.258, 8.392, 11.812], [9.749, 0.4, 6.686], [2.838, 5.842, 6.342], [2.367, 2.72, 9.664], [7.953, 6.472, 10.836], [6.471, 7.066, 11.129], [6.639, 9.308, 7.935], [1.596, 1.596, 5.996], [3.028, 10.032, 15.824], [2.412, 4.269, 6.056], [5.922, 7.88, 13.626], [6.793, 1.445, 9.774], [9.667, 7.594, 5.692], [8.064, 9.692, 5.177], [2.554, 5.616, 9.466], [0.899, 9.18, 8.937], [7.376, 5.182, 8.187], [8.191, 6.11, 9.258], [10.422, 4.045, 12.462], [3.162, 4.148, 9.743], [4.559, 6.565, 22.012], [4.228, 8.315, 23.823], [3.08, 10.065, 23.397], [7.037, 4.815, 23.776], [5.919, 4.885, 20.175], [9.482, 8.318, 23.82], [7.08, 10.068, 21.817], [0.697, 4.719, 20.126], [0.416, 1.315, 22.29], [8.588, 6.436, 17.963], [5.673, 4.814, 22.298], [3.184, 8.431, 19.75], [3.083, 3.065, 23.394], [1.785, 4.82, 23.773], [0.616, 6.473, 18.303], [7.086, 6.559, 21.815], [3.453, 3.268, 18.049], [7.04, 9.996, 19.716], [4.556, 3.065, 22.004], [4.554, 10.068, 22.012], [9.807, 6.569, 22.007], [1.784, 1.315, 23.763], [9.481, 4.82, 23.823], [1.896, 10.034, 19.664], [0.656, 8.286, 20.098], [8.336, 6.566, 23.4], [5.671, 1.317, 22.302], [9.479, 1.311, 23.818], [8.334, 3.066, 23.405], [5.87, 8.245, 20.08], [1.831, 3.069, 21.81], [2.079, 3.005, 19.629], [4.588, 4.84, 18.584], [7.086, 3.066, 21.819], [5.66, 10.141, 18.201], [9.807, 3.069, 22.015], [0.666, 1.312, 20.113], [10.043, 1.382, 18.07], [9.8, 10.065, 22.002], [7.04, 8.315, 23.769], [9.924, 4.707, 18.462], [1.831, 10.062, 21.81], [1.835, 6.565, 21.81], [7.2, 3.201, 19.738], [7.377, 6.612, 19.742], [4.225, 1.32, 23.823], [4.612, 8.234, 18.243], [3.083, 6.564, 23.398], [3.2, 4.798, 20.03], [4.655, 1.579, 17.838], [2.068, 6.581, 19.7], [6.081, 6.512, 18.101], [0.757, 3.058, 18.114], [6.96, 9.958, 14.807], [0.422, 4.819, 22.296], [8.196, 8.745, 16.955], [1.787, 8.317, 23.767], [5.884, 1.533, 16.214], [8.431, 8.366, 19.664], [8.334, 10.065, 23.399], [7.037, 1.32, 23.778], [9.969, 8.194, 18.16], [3.178, 1.098, 19.342], [4.227, 4.811, 23.817], [0.42, 8.319, 22.292], [5.669, 8.316, 22.298], [9.99, 4.704, 16.298], [1.996, 5.857, 15.84], [8.789, 2.936, 18.581], [6.201, 1.378, 20.166], [8.346, 0.384, 18.556], [3.319, 1.126, 16.221], [0.444, 6.14, 15.652], [3.616, 1.671, 10.02], [0.226, 6.428, 13.943], [7.485, 0.318, 16.461], [4.348, 9.802, 14.819], [0.506, 10.022, 18.127], [1.518, 2.549, 12.708], [0.717, 2.219, 14.417], [4.57, 1.706, 14.618], [1.097, 5.639, 12.119], [1.825, 7.633, 12.296], [5.921, 3.239, 18.213], [7.35, 7.222, 16.719], [2.607, 4.353, 12.665], [8.463, 4.925, 19.965], [9.624, 2.988, 14.963], [0.035, 7.788, 16.171], [9.176, 1.418, 16.261], [3.506, 6.5, 18.161], [3.376, 1.469, 12.81], [0.694, 8.519, 13.819], [7.72, 6.471, 15.395]]}, "structure_after_r2SCAN": {"cell_angstrom": [10.5, 10.5, 29.0], "elements": "O Si Si O O Si Si O O Si O O O O O O Si Si O O O O O Si O O O O O Si O O Si Si Si O O O O O Si O Si O O Si O Si O O O O O O Si Si Si O Si O Si O O O O O Si Si Si O O O O O Hf O O O O O Hf O Hf O Hf O O O O Hf O O O O O Hf O Hf Hf O Hf O O Hf Hf O O O O Hf O O Hf O O Hf Hf O Hf Hf O Hf Hf O O O Hf O O O O Hf O Hf O O Hf Hf O O O O O O V O O Sc O O Sc O Sc Sc O O V O O Sc O O O O Sc O", "tags": "1000100101101101111100110000111110100111001011001001100111001011001001112222122121212212112222211222212112121122122112121111112121122112221111111111111111111111111111", "positions_angstrom": [[1.103, 5.649, 10.121], [0.858, 0.258, 6.564], [0.683, 7.931, 6.216], [0.767, 7.976, 7.846], [8.205, 3.042, 13.364], [5.648, 7.048, 6.47], [1.409, 3.101, 6.629], [4.866, 5.788, 12.644], [6.904, 7.275, 5.418], [4.37, 1.716, 11.381], [1.835, 9.897, 14.659], [8.52, 2.298, 8.091], [5.482, 0.522, 11.639], [5.839, 8.228, 15.918], [2.857, 6.079, 7.936], [4.998, 3.21, 11.704], [4.334, 4.272, 12.805], [6.661, 0.102, 10.587], [9.009, 7.627, 11.24], [2.127, 8.892, 9.989], [10.346, 3.455, 6.37], [1.143, 9.414, 5.682], [4.742, 3.597, 14.226], [9.342, 9.22, 11.225], [4.306, 6.373, 5.814], [8.108, 4.556, 6.87], [7.948, 8.412, 7.503], [8.141, 2.042, 5.618], [7.981, 10.1, 11.335], [7.769, 2.684, 9.457], [8.25, 5.23, 11.758], [3.444, 6.601, 10.339], [5.401, 7.209, 12.084], [8.178, 8.204, 5.882], [5.85, 9.032, 14.44], [1.36, 10.481, 8.086], [1.685, 6.778, 5.688], [1.346, 2.392, 10.784], [6.283, 9.469, 9.491], [10.229, 9.583, 12.505], [8.206, 0.493, 6.172], [6.148, 6.028, 7.618], [8.847, 3.757, 12.077], [6.993, 0.261, 7.266], [3.307, 9.388, 16.871], [2.89, 7.946, 11.043], [1.627, 2.932, 8.216], [8.802, 3.104, 6.695], [10.068, 9.492, 9.794], [5.395, 8.51, 7.2], [6.852, 3.969, 9.121], [8.777, 2.921, 10.692], [4.306, 8.376, 11.714], [9.749, 0.4, 6.686], [2.838, 5.842, 6.342], [2.392, 2.711, 9.634], [8.006, 6.463, 10.75], [6.471, 6.957, 10.911], [6.639, 9.308, 7.935], [1.596, 1.596, 5.996], [3.162, 10.175, 15.446], [2.412, 4.269, 6.056], [6.147, 7.927, 13.339], [6.8, 1.477, 9.798], [9.667, 7.594, 5.692], [8.064, 9.692, 5.177], [2.571, 5.574, 9.441], [0.899, 9.18, 8.937], [7.376, 5.182, 8.187], [8.288, 6.077, 9.197], [10.408, 3.984, 12.589], [3.211, 4.122, 9.708], [4.647, 6.694, 21.669], [4.317, 8.443, 23.48], [3.168, 10.193, 23.054], [7.126, 4.944, 23.434], [5.976, 5.028, 19.84], [9.57, 8.446, 23.478], [7.168, 10.197, 21.475], [0.784, 4.867, 19.813], [0.505, 1.444, 21.948], [8.664, 6.562, 17.631], [5.761, 4.943, 21.956], [3.262, 8.562, 19.395], [3.171, 3.193, 23.052], [1.874, 4.949, 23.43], [0.691, 6.578, 17.94], [7.174, 6.688, 21.473], [3.553, 3.369, 17.73], [7.118, 10.122, 19.369], [4.644, 3.194, 21.661], [4.643, 10.196, 21.67], [9.896, 6.697, 21.665], [1.872, 1.444, 23.42], [9.569, 4.949, 23.481], [1.988, 10.163, 19.324], [0.734, 8.4, 19.754], [8.424, 6.694, 23.058], [5.759, 1.446, 21.959], [9.567, 1.439, 23.476], [8.423, 3.195, 23.063], [5.945, 8.363, 19.754], [1.919, 3.198, 21.468], [2.188, 3.11, 19.289], [4.659, 4.967, 18.23], [7.175, 3.194, 21.476], [5.747, 10.244, 17.874], [9.895, 3.198, 21.672], [0.768, 1.427, 19.795], [10.147, 1.499, 17.734], [9.889, 10.194, 21.659], [7.128, 8.443, 23.426], [9.997, 4.801, 18.19], [1.919, 10.191, 21.467], [1.923, 6.693, 21.468], [7.265, 3.341, 19.398], [7.438, 6.753, 19.395], [4.314, 1.448, 23.48], [4.69, 8.365, 17.879], [3.171, 6.693, 23.056], [3.276, 4.924, 19.682], [4.783, 1.707, 17.482], [2.148, 6.705, 19.346], [6.159, 6.642, 17.744], [0.856, 3.183, 17.814], [6.937, 10.203, 14.419], [0.51, 4.948, 21.953], [8.326, 8.857, 16.575], [1.876, 8.446, 23.425], [6.127, 1.668, 15.999], [8.498, 8.49, 19.314], [8.422, 10.193, 23.056], [7.125, 1.448, 23.435], [10.057, 8.338, 17.816], [3.268, 1.212, 19.006], [4.316, 4.939, 23.475], [0.509, 8.447, 21.95], [5.757, 8.445, 21.956], [10.054, 4.793, 16.083], [2.108, 5.892, 15.569], [8.908, 3.017, 18.362], [6.279, 1.513, 19.816], [8.47, 0.462, 18.238], [3.603, 1.224, 15.838], [0.552, 6.212, 15.499], [3.645, 1.639, 9.936], [0.216, 6.419, 13.826], [7.648, 0.394, 16.124], [4.415, 9.796, 14.428], [0.611, 10.142, 17.791], [1.64, 2.503, 12.734], [0.836, 2.251, 14.445], [5.058, 1.696, 14.25], [1.143, 5.585, 12.086], [1.878, 7.579, 12.274], [6.026, 3.414, 17.865], [7.458, 7.32, 16.381], [2.69, 4.342, 12.652], [8.514, 5.062, 19.636], [9.734, 3.15, 14.687], [0.213, 7.954, 15.869], [9.249, 1.567, 15.99], [3.578, 6.629, 17.829], [3.46, 1.504, 12.735], [0.752, 8.556, 13.741], [7.851, 6.545, 15.078]]}, "run_times": ["melt and quench of 2 cells with the learned potential PET-MAD, 64 runs (166 atoms): 2,687 to 6,491 s each on 4 vCPUs (AMD EPYC, Intel Xeon).", "r²SCAN relaxation, 128 runs (166 atoms): 112 to 1,077 s each on 16 vCPUs (AMD EPYC, Intel Xeon).", "HSE06 single point, 4 runs (166 atoms): 555 to 1,062 s each on 16 vCPUs (AMD EPYC, Intel Xeon)."]}